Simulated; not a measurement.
{"material": "amorphous Al₀.₈Ti₀.₂O₁.₆ on monolayer MoSe₂", "family": "amorphous insulators on monolayer channels", "design": {"channel": "MoSe2", "host": "Al", "guest": "Ti", "share": 0.2, "nitrogen": 0}, "what": "one periodic stack of amorphous Al₀.₈Ti₀.₂O₁.₆ and monolayer MoSe₂, with two interfaces", "formula": "Al44Mo12Ti11H8O92Se24", "method": "A stack is periodic, with one perfect trigonal prismatic sheet of 12 formula units between the two faces of a film of the insulator. The film was melted and quenched alone by the learned potential PET-MAD, with every mass set to 25 u, and four hydrogens on each face, which extra anions balance (two H₂O in an oxide). Restraints kept it within 21 Å, the anions apart, and each hydrogen on an anion near its face. That potential, with D3's dispersion, laid the sheet on the film and set the stack's height. Then r²SCAN+rVV10 relaxed its atoms for up to about eight steps at Γ, and r²SCAN at one other k-point lined up the sheet and the film's middle by the potentials at their atoms. The insulator's edges are medians over 6 cells of the glass alone, which PET-MAD quenched and r²SCAN relaxed. They are from PBE0 with 1/ε∞ of exact exchange, in one snapshot of PET-MAD's zero-point and 300 K vibrations. The sheet is cut from the 2H crystal, as r²SCAN+rVV10 relaxes that. Its edges are the free sheet's in HSE06, each moved as spin–orbit coupling moves r²SCAN's. The code is our DFT code, but for the crystal, the spin–orbit shifts and the glass's ε∞, which are VASP's.", "check_against_measurements": {"summary": "This method failed its check, against 20 barriers for holes by photoemission on MoS₂ and WS₂ of one or more layers. A change of insulator was 1.31 eV off (root mean square), where 0.5 was allowed and predicting no change gives 1.28. The values were 1.0 eV off, and the worst, one each of TiO₂ and ZnO, 2.5 eV. Three changes of channel on silica were 0.95 eV off, against 0.57. Six conduction edges by internal photoemission were from 0.4 eV too low to 1.4 eV too high. These figures are from before hydrogen was tethered to the anions in the melt. The channel's gap, which the barrier for electrons subtracts, is unchecked, as are the density, the permittivity and the bonds.", "properties": {}}, "caveats": ["The barriers rest on the dipoles of the film's faces, which the potential and the assumed amount of hydrogen set, and the standard errors leave that out. The potential feels no long-range field, and nothing keeps a film unpolarised. So a stack's barriers are for the film's middle, between faces whose own can differ by 2 eV. An insulator that is grown on a sheet may meet it quite differently, and its screening of the sheet's gap isn't included.", "A stack has a gap if r²SCAN gives it over 0.3 eV at its one k-point. The others are averaged in, and the mean is unsound if they are the majority.", "By our own rule, a cell is partly crystallised if its cations' strongest Bragg peak is over half a perfect crystal's. Glassy ones have 0.15 to 0.4 of it, and some lie between.", "The hybrid's gaps of these glasses can miss those of real films by about 2 eV either way. Silica's is 9.9 eV against a measured 8.9 (Afanas'ev and Stesmans, 2000).", "The quick quench leaves defects in some films, such as molecules of water, or silicon with under four anions."], "this_stack": {"electron_barrier_ev": 1.19, "hole_barrier_ev": 3.321, "r2scan_gap_at_one_k_point_ev": 1.313}, "mean_of_all_stacks": {"electron_barrier_ev": 1.258, "hole_barrier_ev": 3.256, "percent_with_a_gap": 100.0}, "partly_crystallised": false, "strongest_bragg_peak_of_the_cations": 0.195, "closest_pair_across_without_hydrogen": {"atoms": "Se–O", "angstrom": 2.84}, "hydrogens_on_no_anion": 0, "oxygens_with_two_or_more_hydrogens": 0, "quench_ps": 14.4, "structure_from_learned_potential": {"lattice_angstrom": [[11.46, 0.0, 0.0], [-5.73, 9.924, 0.0], [0.0, 0.0, 26.104]], "sites_fractional": [["Mo", 0.1498, 0.667, 0.0589], ["Se", 0.8177, 0.3346, 0.9951], ["Se", 0.8178, 0.3353, 0.122], ["Mo", 0.317, 0.0011, 0.0589], ["Se", 0.9839, 0.6681, 0.9953], ["Se", 0.9831, 0.6662, 0.1226], ["Mo", 0.1495, 0.1671, 0.0586], ["Se", 0.8179, 0.8347, 0.9952], ["Se", 0.8156, 0.8346, 0.1223], ["Mo", 0.3167, 0.503, 0.0597], ["Se", 0.9845, 0.1681, 0.995], ["Se", 0.9839, 0.168, 0.1219], ["Mo", 0.4845, 0.8362, 0.0586], ["Se", 0.1507, 0.5014, 0.9953], ["Se", 0.15, 0.5012, 0.1228], ["Mo", 0.484, 0.3352, 0.0587], ["Se", 0.1478, 0.998, 0.9967], ["Se", 0.1504, 0.0012, 0.1224], ["Mo", 0.6503, 0.6689, 0.0585], ["Se", 0.3168, 0.3374, 0.9969], ["Se", 0.3162, 0.3339, 0.1217], ["Mo", 0.8173, 0.0015, 0.0585], ["Se", 0.4823, 0.6683, 0.9957], ["Se", 0.4845, 0.6704, 0.1219], ["Mo", 0.6514, 0.1686, 0.0587], ["Se", 0.3163, 0.8349, 0.9956], ["Se", 0.3171, 0.8344, 0.1222], ["Mo", 0.8174, 0.5011, 0.0585], ["Se", 0.4839, 0.1681, 0.9958], ["Se", 0.484, 0.1688, 0.1221], ["Mo", 0.9822, 0.8325, 0.0596], ["Se", 0.6505, 0.5019, 0.995], ["Se", 0.6505, 0.5022, 0.1218], ["Mo", 0.9841, 0.335, 0.0586], ["Se", 0.6512, 0.0021, 0.9951], ["Se", 0.6513, 0.0019, 0.122], ["O", 0.2663, 0.6001, 0.5009], ["O", 0.9126, 0.8202, 0.7494], ["Al", 0.9971, 0.7529, 0.5758], ["O", 0.6526, 0.8791, 0.3862], ["O", 0.4934, 0.2304, 0.5931], ["O", 0.4079, 0.9798, 0.525], ["O", 0.8216, 0.5576, 0.7211], ["O", 0.1191, 0.302, 0.6812], ["Al", 0.4272, 0.7804, 0.3484], ["O", 0.4705, 0.1904, 0.377], ["O", 0.7715, 0.606, 0.8297], ["Al", 0.1816, 0.8148, 0.3166], ["Al", 0.5385, 0.4247, 0.4636], ["O", 0.6035, 0.9023, 0.7317], ["O", 0.3605, 0.3179, 0.4466], ["Al", 0.0676, 0.4184, 0.7046], ["O", 0.6688, 0.1727, 0.5449], ["Al", 0.5464, 0.1837, 0.6484], ["O", 0.6416, 0.6715, 0.7692], ["O", 0.3595, 0.1443, 0.8194], ["O", 0.2692, 0.1911, 0.6388], ["O", 0.7189, 0.2156, 0.3573], ["O", 0.629, 0.0866, 0.44], ["O", 0.7874, 0.4114, 0.4138], ["Al", 0.2253, 0.0527, 0.8644], ["Al", 0.2373, 0.0508, 0.6868], ["Al", 0.0272, 0.1238, 0.7046], ["O", 0.6481, 0.8191, 0.6385], ["O", 0.6414, 0.3399, 0.8755], ["O", 0.5072, 0.9636, 0.3472], ["Al", 0.6274, 0.5327, 0.3339], ["Ti", 0.7614, 0.5253, 0.6458], ["O", 0.9899, 0.8048, 0.4827], ["O", 0.7681, 0.4999, 0.3234], ["O", 0.6021, 0.0672, 0.6619], ["O", 0.3952, 0.4409, 0.6237], ["O", 0.1452, 0.6677, 0.7944], ["O", 0.7616, 0.8345, 0.459], ["O", 0.4831, 0.6152, 0.4686], ["O", 0.5812, 0.2895, 0.4749], ["Al", 0.9912, 0.8251, 0.6891], ["Al", 0.395, 0.0265, 0.3519], ["Al", 0.6788, 0.6975, 0.8402], ["Al", 0.0458, 0.1239, 0.3918], ["Al", 0.2142, 0.7558, 0.7305], ["O", 0.6528, 0.5855, 0.6501], ["O", 0.287, 0.1685, 0.9143], ["O", 0.619, 0.5979, 0.271], ["O", 0.3957, 0.4972, 0.2128], ["O", 0.5136, 0.415, 0.5346], ["Al", 0.6331, 0.2414, 0.4177], ["O", 0.7982, 0.8634, 0.84], ["O", 0.4717, 0.6856, 0.3123], ["O", 0.8741, 0.0731, 0.673], ["O", 0.5579, 0.8633, 0.5052], ["Al", 0.7816, 0.6488, 0.7626], ["O", 0.9395, 0.7007, 0.6408], ["Ti", 0.8708, 0.5725, 0.4496], ["Al", 0.3238, 0.583, 0.4385], ["Al", 0.4056, 0.6658, 0.8587], ["Ti", 0.4509, 0.6895, 0.5332], ["O", 0.7509, 0.3632, 0.7933], ["Al", 0.2898, 0.3387, 0.6734], ["Ti", 0.5538, 0.2401, 0.8083], ["O", 0.443, 0.412, 0.3163], ["Al", 0.0709, 0.194, 0.8244], ["O", 0.5647, 0.4638, 0.3964], ["O", 0.0086, 0.2903, 0.8539], ["O", 0.2129, 0.4848, 0.3938], ["O", 0.3197, 0.971, 0.2871], ["O", 0.9024, 0.359, 0.7032], ["Al", 0.0816, 0.4997, 0.8312], ["O", 0.0255, 0.757, 0.2925], ["Al", 0.8796, 0.855, 0.508], ["Al", 0.3292, 0.6807, 0.6584], ["Al", 0.5798, 0.7926, 0.4447], ["O", 0.5755, 0.651, 0.5617], ["Al", 0.8972, 0.6715, 0.3342], ["O", 0.074, 0.1732, 0.4543], ["O", 0.4172, 0.749, 0.4151], ["O", 0.049, 0.9942, 0.6646], ["O", 0.2485, 0.7085, 0.3289], ["Al", 0.7812, 0.3844, 0.7278], ["O", 0.3792, 0.6741, 0.5969], ["O", 0.3779, 0.8019, 0.8723], ["O", 0.9538, 0.4999, 0.8655], ["O", 0.1961, 0.8922, 0.8698], ["O", 0.2477, 0.3071, 0.8201], ["Al", 0.3379, 0.2573, 0.7751], ["O", 0.2414, 0.5272, 0.8558], ["O", 0.1158, 0.4283, 0.7711], ["O", 0.1539, 0.8663, 0.7067], ["O", 0.772, 0.7195, 0.3509], ["O", 0.2, 0.7914, 0.463], ["Al", 0.1395, 0.6443, 0.5021], ["O", 0.9707, 0.0988, 0.77], ["O", 0.9573, 0.0037, 0.548], ["Al", 0.2552, 0.8165, 0.8308], ["Ti", 0.3823, 0.3003, 0.3731], ["O", 0.7356, 0.4643, 0.5771], ["O", 0.3489, 0.406, 0.7357], ["Al", 0.8285, 0.3911, 0.3481], ["O", 0.9902, 0.4556, 0.3298], ["Ti", 0.6985, 0.9736, 0.6674], ["Ti", 0.8183, 0.8758, 0.3885], ["O", 0.2373, 0.2079, 0.5455], ["O", 0.0731, 0.0439, 0.8421], ["O", 0.2066, 0.1469, 0.7329], ["Al", 0.4214, 0.5375, 0.2785], ["O", 0.5756, 0.1165, 0.7736], ["O", 0.4119, 0.6622, 0.7893], ["Ti", 0.0996, 0.0683, 0.5875], ["Al", 0.6205, 0.2947, 0.5424], ["O", 0.517, 0.3379, 0.767], ["Al", 0.3917, 0.3088, 0.5829], ["Al", 0.1604, 0.5241, 0.3372], ["O", 0.3576, 0.8284, 0.6856], ["Ti", 0.2862, 0.4713, 0.7873], ["Al", 0.1017, 0.8672, 0.4251], ["Al", 0.9325, 0.9406, 0.8003], ["O", 0.002, 0.9443, 0.3957], ["O", 0.4075, 0.0911, 0.6911], ["Al", 0.5765, 0.0351, 0.5055], ["O", 0.2341, 0.4707, 0.2879], ["O", 0.9734, 0.6901, 0.3962], ["Al", 0.7998, 0.4705, 0.847], ["Al", 0.6859, 0.0514, 0.3776], ["O", 0.3428, 0.8896, 0.7737], ["Al", 0.5385, 0.7269, 0.7413], ["O", 0.8735, 0.066, 0.3711], ["Al", 0.2184, 0.1845, 0.4769], ["O", 0.8358, 0.7316, 0.558], ["O", 0.1328, 0.9331, 0.5779], ["O", 0.217, 0.0274, 0.4689], ["Ti", 0.484, 0.9855, 0.7261], ["O", 0.9712, 0.5344, 0.4891], ["O", 0.2272, 0.9182, 0.3732], ["O", 0.6689, 0.3415, 0.6742], ["O", 0.1302, 0.7259, 0.5576], ["Al", 0.6786, 0.5753, 0.5457], ["O", 0.4428, 0.638, 0.6878], ["O", 0.2058, 0.1997, 0.361], ["Al", 0.5303, 0.6331, 0.6294], ["Ti", 0.2369, 0.9138, 0.5153], ["O", 0.716, 0.563, 0.4799], ["O", 0.5367, 0.6443, 0.8763], ["O", 0.1709, 0.5925, 0.6897], ["H", 0.6691, 0.6944, 0.2692], ["H", 0.3749, 0.9703, 0.2595], ["H", 0.4753, 0.4984, 0.2006], ["H", 0.1778, 0.4042, 0.2633], ["H", 0.3223, 0.2591, 0.9022], ["H", 0.9219, 0.2526, 0.8691], ["H", 0.6029, 0.3347, 0.9088], ["H", 0.3709, 0.8263, 0.9075]]}, "structure_after_r2scan": {"lattice_angstrom": [[11.46, 0.0, 0.0], [-5.73, 9.924, 0.0], [0.0, 0.0, 26.104]], "sites_fractional": [["Mo", 0.1069, 0.6665, 0.0578], ["Se", 0.775, 0.3334, 0.9946], ["Se", 0.7759, 0.3348, 0.1219], ["Mo", 0.2742, 0.0008, 0.0577], ["Se", 0.9408, 0.6667, 0.9938], ["Se", 0.9407, 0.6665, 0.1218], ["Mo", 0.1072, 0.1662, 0.0571], ["Se", 0.7743, 0.8333, 0.9937], ["Se", 0.773, 0.833, 0.1213], ["Mo", 0.274, 0.5016, 0.0585], ["Se", 0.9409, 0.1673, 0.9936], ["Se", 0.9412, 0.1664, 0.121], ["Mo", 0.4415, 0.8347, 0.0576], ["Se", 0.1079, 0.5006, 0.9942], ["Se", 0.1075, 0.5007, 0.1221], ["Mo", 0.4402, 0.3336, 0.0579], ["Se", 0.1056, 0.9978, 0.9945], ["Se", 0.1072, 0.0002, 0.1214], ["Mo", 0.6067, 0.6675, 0.0572], ["Se", 0.274, 0.3364, 0.995], ["Se", 0.2721, 0.3323, 0.1214], ["Mo", 0.7742, 0.0, 0.0574], ["Se", 0.4389, 0.6671, 0.994], ["Se", 0.4414, 0.6692, 0.1214], ["Mo", 0.6091, 0.1675, 0.0587], ["Se", 0.2739, 0.8339, 0.9943], ["Se", 0.2744, 0.834, 0.1213], ["Mo", 0.7751, 0.5005, 0.0578], ["Se", 0.4439, 0.1676, 0.9952], ["Se", 0.4407, 0.1672, 0.1218], ["Mo", 0.9398, 0.8322, 0.058], ["Se", 0.6074, 0.4998, 0.9939], ["Se", 0.6081, 0.5012, 0.1207], ["Mo", 0.9418, 0.3341, 0.0579], ["Se", 0.6081, 0.0017, 0.994], ["Se", 0.6083, 0.9997, 0.1217], ["O", 0.2787, 0.6013, 0.5009], ["O", 0.9198, 0.8202, 0.7492], ["Al", 0.0091, 0.7516, 0.5776], ["O", 0.6669, 0.8817, 0.3865], ["O", 0.5031, 0.2289, 0.5932], ["O", 0.4204, 0.9813, 0.5247], ["O", 0.8282, 0.555, 0.7222], ["O", 0.1276, 0.3007, 0.6809], ["Al", 0.4405, 0.782, 0.3483], ["O", 0.4849, 0.1918, 0.3775], ["O", 0.7794, 0.6061, 0.83], ["Al", 0.1948, 0.8172, 0.3163], ["Al", 0.5517, 0.4239, 0.4637], ["O", 0.6113, 0.9011, 0.7325], ["O", 0.374, 0.3171, 0.4472], ["Al", 0.0749, 0.4158, 0.7046], ["O", 0.6797, 0.1724, 0.5462], ["Al", 0.5557, 0.1817, 0.6484], ["O", 0.6486, 0.6695, 0.7692], ["O", 0.3665, 0.1459, 0.8213], ["O", 0.2796, 0.192, 0.6394], ["O", 0.7341, 0.2185, 0.358], ["O", 0.6432, 0.0883, 0.4403], ["O", 0.7988, 0.4152, 0.4137], ["Al", 0.2283, 0.0523, 0.8653], ["Al", 0.2464, 0.05, 0.6869], ["Al", 0.0379, 0.1234, 0.705], ["O", 0.6567, 0.8184, 0.6391], ["O", 0.6452, 0.3428, 0.8758], ["O", 0.5216, 0.9653, 0.3473], ["Al", 0.6393, 0.534, 0.3335], ["Ti", 0.7701, 0.5237, 0.6469], ["O", 0.9975, 0.8002, 0.4803], ["O", 0.7803, 0.5013, 0.323], ["O", 0.6106, 0.0651, 0.6623], ["O", 0.4059, 0.4411, 0.6234], ["O", 0.1525, 0.665, 0.7941], ["O", 0.7735, 0.835, 0.4589], ["O", 0.4951, 0.6179, 0.4692], ["O", 0.5944, 0.2894, 0.4751], ["Al", 0.0003, 0.8255, 0.6896], ["Al", 0.409, 0.0283, 0.3519], ["Al", 0.6853, 0.6958, 0.8409], ["Al", 0.0586, 0.1262, 0.392], ["Al", 0.2221, 0.7541, 0.7309], ["O", 0.6626, 0.5858, 0.6505], ["O", 0.2776, 0.1681, 0.9149], ["O", 0.6311, 0.5983, 0.2705], ["O", 0.4068, 0.5003, 0.2127], ["O", 0.5262, 0.4143, 0.535], ["Al", 0.6475, 0.2432, 0.4176], ["O", 0.8016, 0.8625, 0.8389], ["O", 0.4844, 0.6837, 0.3142], ["O", 0.883, 0.0702, 0.674], ["O", 0.5712, 0.865, 0.5059], ["Al", 0.7893, 0.6485, 0.7631], ["O", 0.9492, 0.6995, 0.6419], ["Ti", 0.8847, 0.578, 0.4497], ["Al", 0.3367, 0.5861, 0.4383], ["Al", 0.4117, 0.6635, 0.8608], ["Ti", 0.4635, 0.6901, 0.5333], ["O", 0.7564, 0.3618, 0.7946], ["Al", 0.2992, 0.3403, 0.673], ["Ti", 0.5594, 0.2387, 0.8092], ["O", 0.456, 0.4122, 0.316], ["Al", 0.077, 0.1943, 0.825], ["O", 0.5758, 0.4655, 0.3965], ["O", 0.0127, 0.2913, 0.8525], ["O", 0.2268, 0.4879, 0.3934], ["O", 0.3325, 0.9744, 0.2877], ["O", 0.9098, 0.3579, 0.7045], ["Al", 0.0857, 0.4939, 0.832], ["O", 0.0388, 0.7606, 0.2921], ["Al", 0.8916, 0.8532, 0.5072], ["Al", 0.3371, 0.6792, 0.6583], ["Al", 0.5933, 0.7954, 0.4448], ["O", 0.5881, 0.6516, 0.5622], ["Al", 0.9101, 0.6725, 0.3334], ["O", 0.0863, 0.1739, 0.4547], ["O", 0.4308, 0.7521, 0.4152], ["O", 0.0588, 0.9934, 0.664], ["O", 0.2627, 0.7112, 0.3283], ["Al", 0.7873, 0.3812, 0.7292], ["O", 0.3907, 0.6732, 0.5972], ["O", 0.3803, 0.7979, 0.8733], ["O", 0.9608, 0.5001, 0.8659], ["O", 0.2016, 0.8926, 0.8689], ["O", 0.2543, 0.3064, 0.82], ["Al", 0.3438, 0.2552, 0.7755], ["O", 0.2477, 0.5245, 0.8555], ["O", 0.1229, 0.4249, 0.7712], ["O", 0.1625, 0.8656, 0.7069], ["O", 0.7851, 0.7202, 0.3513], ["O", 0.2114, 0.7908, 0.4635], ["Al", 0.1499, 0.6428, 0.5025], ["O", 0.9789, 0.1004, 0.7698], ["O", 0.9697, 0.0023, 0.5474], ["Al", 0.2596, 0.8139, 0.8311], ["Ti", 0.396, 0.3023, 0.3732], ["O", 0.7466, 0.4639, 0.5784], ["O", 0.3557, 0.4046, 0.736], ["Al", 0.842, 0.3943, 0.3485], ["O", 0.004, 0.461, 0.33], ["Ti", 0.7076, 0.9726, 0.6687], ["Ti", 0.8306, 0.8769, 0.3881], ["O", 0.2492, 0.2065, 0.5456], ["O", 0.0772, 0.0428, 0.8417], ["O", 0.2134, 0.1435, 0.7334], ["Al", 0.4344, 0.5381, 0.2783], ["O", 0.5827, 0.1171, 0.7732], ["O", 0.4195, 0.662, 0.7904], ["Ti", 0.1107, 0.0679, 0.5873], ["Al", 0.6314, 0.2945, 0.5427], ["O", 0.5226, 0.3345, 0.7666], ["Al", 0.4027, 0.3086, 0.583], ["Al", 0.1742, 0.5264, 0.3366], ["O", 0.3651, 0.8262, 0.6862], ["Ti", 0.2939, 0.4712, 0.7879], ["Al", 0.1133, 0.8676, 0.4242], ["Al", 0.9371, 0.9409, 0.8001], ["O", 0.0149, 0.9468, 0.3953], ["O", 0.4161, 0.089, 0.6908], ["Al", 0.59, 0.0366, 0.5057], ["O", 0.2463, 0.4702, 0.288], ["O", 0.9882, 0.6911, 0.395], ["Al", 0.8056, 0.4698, 0.8483], ["Al", 0.7007, 0.0538, 0.3775], ["O", 0.3503, 0.8881, 0.7744], ["Al", 0.5455, 0.7253, 0.7421], ["O", 0.8865, 0.0684, 0.3713], ["Al", 0.2304, 0.1843, 0.4768], ["O", 0.8496, 0.7308, 0.5577], ["O", 0.1443, 0.9321, 0.578], ["O", 0.2263, 0.0255, 0.4692], ["Ti", 0.4912, 0.9836, 0.7267], ["O", 0.9816, 0.5346, 0.4891], ["O", 0.2413, 0.9189, 0.3736], ["O", 0.6767, 0.3393, 0.675], ["O", 0.1402, 0.7242, 0.5579], ["Al", 0.6903, 0.5752, 0.5462], ["O", 0.4513, 0.6376, 0.6881], ["O", 0.2191, 0.2013, 0.3618], ["Al", 0.539, 0.6326, 0.6297], ["Ti", 0.2488, 0.9135, 0.5153], ["O", 0.7272, 0.5631, 0.4803], ["O", 0.5422, 0.6396, 0.8765], ["O", 0.1786, 0.5899, 0.6896], ["H", 0.6826, 0.6945, 0.2669], ["H", 0.3834, 0.9805, 0.2577], ["H", 0.4866, 0.5037, 0.1992], ["H", 0.1942, 0.4164, 0.2596], ["H", 0.3233, 0.2605, 0.9039], ["H", 0.9532, 0.2644, 0.8815], ["H", 0.6015, 0.3417, 0.9075], ["H", 0.3748, 0.8265, 0.9079]]}, "definitions": "The barrier for holes is the channel's valence edge less the insulator's, and that for electrons is the insulator's conduction edge less the channel's. By our own rule, the glass's valence edge passes over one filled level for every 20 anions, which in oxides usually puts it 0.2 to 0.7 eV under the highest, and with nitrogen can put it further. Its conduction edge passes over up to as many empty levels that are spread over fewer than ten atoms.", "run_times": ["r²SCAN and HSE06 on the channel in our DFT code, 2 runs (3 to 12 atoms): 10 to 58 s each on 16 vCPUs (AMD EPYC).", "melt, quench and vibrations of the glass with PET-MAD, 6 runs (117 atoms): 1,139 to 1,204 s each on 4 vCPUs (Intel Xeon).", "r²SCAN relaxation of the glass in our DFT code, 6 runs (117 atoms): 172 to 680 s each on 16 vCPUs (AMD EPYC, Intel Xeon).", "levels of the glass in our DFT code, once with HSE06 and twice with dielectric-dependent PBE0, 6 runs (117 atoms): 210 to 465 s each on 16 vCPUs (AMD EPYC).", "melt and quench of the film with PET-MAD, 16 runs (155 atoms): 1,010 to 2,825 s each on 4 vCPUs (AMD EPYC, Intel Xeon).", "relaxation of the sheet on the film with PET-MAD and D3, 16 runs (191 atoms): 685 to 983 s each on 4 vCPUs (AMD EPYC).", "r²SCAN+rVV10 relaxation of the stack in our DFT code, 16 runs (191 atoms): 87 to 249 s each on 16 vCPUs (AMD EPYC, Intel Xeon)."]}